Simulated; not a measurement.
{"property": "capture of carriers at a defect's level", "host": "4H-SiC", "formula": "SiC", "space_group": "P6_3mc", "defect": "Ge on a site of Si next to N on a site of C", "symbol": "Ge_Si–N_C", "level": "(+1/0)", "method": "Every value is calculated by DFT, and not measured, in a plane-wave PAW program. The cell has 160 sites, on r²SCAN's lattice. Each charge's start came from a search of many sites, shapes and spins in r²SCAN and HSE06, on an earlier build. HSE06 relaxed those starts. To find two states that a downhill path joins, one charge's structure is then given the other charge and relaxed. There is no spin–orbit coupling, dispersion term, vibrational entropy or narrowing of the gap by vibrations.", "no_result_in_HSE06": "Ge_Si–N_C(0) has a carrier that is spread over the cell. When the lowest Ge_Si–N_C(+1) was given an electron, a carrier stayed spread over the cell as it relaxed. No two localised states with their level in the gap were obtained. So it has no curves, which doesn't show that the real defect lacks this level.", "run_times": ["HSE06 relaxation and search for lower electronic states in the DFT code, 3 runs (160 atoms): 28 to 41 s each on one H100."]}